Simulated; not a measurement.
{"formula": "Fe3N", "space_group": "C222_1", "property": "magnetic moments under pressure", "method": {"name": "r²SCAN, from cells of slightly less and more volume with the shape and atoms relaxed, at 0 K", "program": "dft", "known_error": "In our tests of r²SCAN on three strongly magnetic metals, the net moment's fall with pressure was within 12% of the measured one in two of them, but three times too small in YFe₂, and in 29 crystals whose d ln m/d ln V was 1 or more, another meta-GGA found no magnetic order in half, and typically differed by a factor of two in the rest."}, "notes": ["The remaining notes are on the crystal's structure and ground state.", "r²SCAN can give a metal moments that are too large, or that the real one lacks, and can choose the wrong order."], "caution": "The crystal's structure or ground state is in some doubt; see the notes after the results.", "structure": {"cell": {"a": 4.788, "b": 8.028, "c": 4.36}, "sites": [["Fe", "4a", 0.1586, 0, 0], ["Fe", "8c", 0.1557, 0.347, 0.0137], ["N", "4b", 0, 0.8214, 0.25]], "relaxed_in": "r²SCAN", "starting_structure": "a measured one from the Crystallography Open Database"}, "values": {"log_moment_slope_with_log_volume": 0.81, "hydrostatic_bulk_modulus_GPa": 168}, "measured": ["Measured on Fe6N2 (ε, P6322): bulk modulus 172 GPa.", "Measured on Fe3N (P6322): bulk modulus 154 GPa (powder, synchrotron X-ray diffraction in a diamond anvil cell)."], "ground_state": {"method": "r²SCAN", "program": "dft", "energy_above_hull_meV_per_atom": 76, "magnetic_order": "antiferromagnetic"}, "notes_on_the_results": {"notes": ["With 2% less and more volume (steps of 0.02 in ln V), and the shape and atoms relaxed, in the same magnetic order, the pressure changes by +3.48 and −3.24 GPa, which is a bulk modulus of 168 GPa. Each 1% of volume changes a by 0.40%, b by 0.29% and c by 0.30%.", "The integral of the spin density's size, which is 2.16 μB per atom, changes by −1.67% when squeezed and by +1.57% when stretched, so d ln m/d ln V is 0.81.", "The remaining notes are on the crystal's structure and ground state.", "The crystal's relaxation began in space group P6_322 with 8 atoms in the primitive cell, and didn't keep that symmetry.", "Against the structure on which the magnetic orders were first compared, the lowest one's relaxation strains the crystal by up to 2.3% and shifts atoms by up to 0.10 Å."]}, "run_times": {"this_property": ["r²SCAN relaxation in a fixed cell, 8 runs (16 atoms, 540 k-points, spin-polarised): from 28 s (2 steps) to 69 s (4 steps) on 16 vCPUs (AMD EPYC), summing to 7.3 min."]}}